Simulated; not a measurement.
{"formula": "Ti3Rh3Ge2Si", "space_group": "P-62m", "property": "electric field gradients and quadrupole couplings", "method": {"name": "r²SCAN", "program": "dft", "known_error": "In our tests on 74 crystals, 83 quadrupole couplings of various elements lay typically 10% from the measured ones, and within 25% four times in five, though small ones can be far off."}, "notes": ["The gradients are for atoms at rest. Vzz is the tensor's principal value of largest size. A coupling is the size of eQVzz/h, for the isotope's tabulated quadrupole moment Q (Stone, IAEA, INDC(NDS)-0833, 2021)."], "caution": "Some of these results are doubtful; see the notes after them.", "values": {"sites": {"Ti": {"Vzz_1e21_V_per_m2": -0.77, "asymmetry": 0.93, "Vzz_axis": "at right angles to c (towards a neighbouring Si)", "isotope": "49Ti", "quadrupole_coupling_size_MHz": 4.59, "highest_NQR_line_MHz": 0.892}, "Rh": {"Vzz_1e21_V_per_m2": -1.89, "asymmetry": 0.15}, "Ge": {"Vzz_1e21_V_per_m2": -1.57, "asymmetry": 0.0, "isotope": "73Ge", "quadrupole_coupling_size_MHz": 7.43, "highest_NQR_line_MHz": 1.24}, "Si": {"Vzz_1e21_V_per_m2": -2.82, "asymmetry": 0.0}}}, "structure": {"cell": {"a": 6.415, "c": 3.723}, "sites": [["Ti", "3f", 0.4202, 0, 0], ["Rh", "3g", 0.7541, 0, 0.5], ["Ge", "2d", "1/3", "2/3", 0.5], ["Si", "1a", 0, 0, 0]], "relaxed_in": "r²SCAN", "starting_structure": "a guess, made by putting other elements into another crystal's structure, and relaxing or resizing it with learned potentials"}, "ground_state": {"method": "r²SCAN", "program": "dft", "energy_above_hull_meV_per_atom": 5, "magnetic_order": "none"}, "notes_on_the_results": {"notes": ["At Rh, Ge and Si, a coarser mesh of k-points may change the gradient by up to a quarter, or by 0.04 × 10²¹ V/m² where it is small.", "Where the asymmetry is near 1, Vzz's sign and axis say little."]}, "run_times": {"this_property": ["r²SCAN single point with electric field gradients (9 atoms, 3,718 k-points): 25 s on 16 vCPUs (AMD EPYC).", "r²SCAN single point with electric field gradients (9 atoms, 1,700 k-points): 36 s on 4 vCPUs (AMD EPYC).", "Together these used 9.1 vCPU-minutes."]}}